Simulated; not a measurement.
{"material": "P2₁/m TaS₃(10-2) on Fm-3m LaTe(100)", "family": "joints between two conductors", "design": {"substrate": "LaTe", "film": "TaS3", "fit": 1}, "method": "One abrupt interface between two stoichiometric slabs in vacuum, at 0 K, with the film strained to the substrate. Indices are on the axes of each space group's standard setting. Each crystal was relaxed beforehand in r²SCAN+rVV10 in VASP. The learned potential PET-MAD ranked its faces and endings, and with D3 chose the arrangement, and but for magnetic metals and some other magnets set the film's thinning and inner displacements and each slab's far face, which DFT holds as they are. r²SCAN+rVV10 in our DFT code (PAW, 480 eV, dipole correction) relaxed up to 6 Å on each side of the interface, and the same atoms of each slab alone, for up to three pairs of endings. The values are those of the pair with the highest work of separation less the cost of its two cuts, which is the potential's less what the bare slabs gain in DFT.", "check_against_measurements": {"summary": "The works were compared with published values for 30 pairs. The 6 pairs of solid elements, whose values rest on estimated surface energies, were 0.27 J/m² off (root mean square), but the 24 of a metal on a carbide, nitride or boride, mostly measured as liquid drops and then raised by 28% (the median by which the solid metals' calculated surface energies exceed their liquids' measured surface tensions), were 1.3 J/m² too high on average, and their differences hardly beat predicting none (1.15 against 1.26 J/m²). The work functions of 41 faces, nearly all of elements, were 0.31 eV off, and 0.11 eV too low on average. Works between other compounds, and the distance, are unchecked. About a fifth of the library was added after this comparison: most of its magnets, ordered alloys and semimetals, every crystal of over 24 atoms, and those with Pr, Nd or a noble gas.", "properties": {"work of separation": {"bar": "missed, with an error in a change of 1.18 J/m², against a bar of 0.45 and 1.44 for predicting no change", "least_change_taken_as_resolved": "1.45 J/m²"}, "contact potential": {"bar": "missed, with an error in a change of 0.41 eV, against a bar of 0.30 and 0.82 for predicting no change", "least_change_taken_as_resolved": "0.45 eV"}}}, "warnings": ["Nothing tests how far the two crystals would react in time, or whether this interface could be grown. Other faces, endings or oxygen contents can give very different values."], "caution": "Some of these results are doubtful; see the notes after them.", "substrate": {"formula": "LaTe", "space_group": "Fm-3m", "lattice_lengths_A": [6.466, 6.466, 6.466], "face": "(100)", "cells_in_the_ending": 1, "outer_planes_before_relaxing": "LaTe, LaTe at 3.2 Å", "on_the_relaxed_bare_face": "each element's outermost atom lies at a depth of 0.0 Å for Te and 0.4 Å for La", "bare_work_function_eV": 2.77}, "film": {"formula": "TaS3", "space_group": "P2_1/m", "lattice_lengths_A": [9.538, 3.348, 14.719], "face": "(10-2)", "cells_in_the_ending": 1, "outer_planes_before_relaxing": "S, S at 0.7 Å, S₂ at 1.3 Å, Ta₂S₂ at 1.8 Å (the cut goes through a plane of S₂, and leaves it partly filled, with S)", "on_the_relaxed_bare_face": "each element's outermost atom lies at a depth of 0.0 Å for S and 1.4 Å for Ta", "note": "The lattice lengths are the unstrained crystal's, and the bare levels the strained film's.", "bare_work_function_eV": 4.75}, "fit": "2 cells of TaS₃(10-2) on 6 of LaTe(100), with [010] along [001], in 125.4 Å² and 144 atoms; the film is strained by −3.4% and −4.4% in the plane and +3.0% along its normal", "values": {"work_of_separation_J_per_m2": 1.7, "shortest_distance_across_A": 2.75, "contact_potential_eV": 1.98}, "standard_errors": {}, "definitions": {"work_of_separation_J_per_m2": "The energy to part the interface into two relaxed slabs, with the film still strained.", "shortest_distance_across_A": "The shortest distance between an atom of the substrate and one of the film.", "contact_potential_eV": "The film's work function less the substrate's, on the bare faces that join."}, "search": ["the learned potential PET-MAD, with D3's dispersion, relaxed 32 placings of 2 pairs of endings, and has a work of separation of 1.68 J/m² for this one", "LaTe ends, before relaxing and in one cell of its face, in LaTe, LaTe at 3.2 Å", "TaS₃ ends, before relaxing and in one cell of its face, in S, S at 0.7 Å, S₂ at 1.3 Å, Ta₂S₂ at 1.8 Å (the cut goes through a plane of S₂, and leaves it partly filled, with S)"], "other_endings": ["in the same DFT with TaS₃ ending in S, S₂ at 1.5 Å, TaS at 1.7 Å (the cut goes through a plane of Ta₂S₂, and leaves it partly filled, with S), which ranks 0.82 J/m² behind: contact potential +2.55 eV and work of separation 0.91 J/m², with a bare work function of 5.31 eV for TaS₃ and S–La nearest across (its joined cell's furthest atom, of S, moved 2.36 Å; less sure, for a rearranged joined cell, a rearranged bare slab and the start of a reaction or of mixing)"], "bonding": "shortest distance across 2.75 Å (S–La, the film's atom first); contacts within 1.17 times their covalent radii and 0.7 Å of both atoms' shortest: S–La 15.1 per nm² at 2.75–3.10 Å, Ta–La 1.6 per nm² at 3.36–3.48 Å", "structure": {"cell_A": [[4.572, 4.572, 0.0], [-13.717, 13.717, 0.0], [0.0, 0.0, 40.32]], "symbols": "La Te La Te La Te La Te La Te La Te La Te La Te La Te La Te La Te La Te La Te La Te La Te La Te La Te La Te La Te La Te La Te La Te La Te La Te S S S S S Ta Ta S S S Ta S S Ta S S S Ta Ta S S S S S S S S S S Ta Ta S S S Ta S S Ta S S S Ta Ta S S S S S S S S S S Ta Ta S S S Ta S S Ta S S S Ta Ta S S S S S S S S S S Ta Ta S S S Ta S S Ta S S S Ta Ta S S S S S", "substrate_atoms": 48, "positions_from_the_learned_potential_A": [[-6.84, 11.42, 7.49], [-9.13, 9.14, 7.07], [-9.14, 9.14, 10.41], [-6.85, 11.43, 10.56], [-6.87, 11.45, 13.81], [-9.14, 9.15, 13.72], [-9.43, 9.46, 18.59], [-6.99, 11.58, 16.91], [-11.42, 11.42, 7.49], [-9.13, 13.71, 7.07], [-9.14, 13.71, 10.41], [-11.42, 11.43, 10.56], [-11.43, 11.45, 13.67], [-9.15, 13.74, 13.77], [-9.26, 13.85, 17.79], [-11.44, 11.46, 16.75], [-2.27, 6.85, 7.49], [-4.56, 4.56, 7.07], [-4.56, 4.57, 10.41], [-2.28, 6.85, 10.56], [-2.28, 6.86, 13.75], [-4.55, 4.55, 13.68], [-4.62, 4.64, 18.79], [-2.22, 6.8, 17.04], [-6.84, 6.85, 7.49], [-4.56, 9.14, 7.07], [-4.56, 9.14, 10.41], [-6.85, 6.85, 10.56], [-6.84, 6.85, 13.74], [-4.57, 9.15, 13.79], [-4.5, 9.09, 17.6], [-6.53, 6.54, 16.72], [-11.42, 16.0, 7.49], [-13.7, 13.71, 7.07], [-13.71, 13.71, 10.41], [-11.42, 16.0, 10.56], [2.29, 2.29, 13.66], [-0.01, 0.02, 13.81], [-13.59, 13.61, 17.68], [2.18, 2.41, 16.81], [-2.27, 2.28, 7.49], [0.02, 4.56, 7.07], [0.01, 4.57, 10.41], [-2.28, 2.28, 10.56], [-2.29, 2.31, 13.74], [0.0, 4.58, 13.73], [-0.05, 4.64, 16.91], [-2.27, 2.28, 17.18], [-10.09, 10.12, 33.25], [-11.51, 11.53, 32.56], [-6.7, 6.72, 32.99], [-4.4, 4.42, 32.27], [-5.18, 12.07, 31.44], [-7.0, 13.88, 31.41], [-2.31, 9.2, 31.9], [-13.26, 13.28, 31.32], [-1.27, 1.3, 29.89], [-4.95, 4.97, 30.36], [-8.08, 8.1, 29.71], [-9.96, 9.99, 29.66], [-8.33, 15.22, 29.65], [-10.24, 17.13, 29.59], [0.34, 6.54, 29.41], [-3.32, 10.2, 29.8], [-4.98, 11.87, 27.97], [-2.38, 2.4, 27.85], [-11.29, 11.32, 27.89], [-13.08, 13.1, 27.88], [-0.27, 7.14, 27.51], [2.28, 4.6, 27.24], [-6.78, 13.66, 26.79], [-5.6, 5.62, 26.48], [-8.2, 15.08, 26.02], [-7.02, 7.05, 25.72], [-2.4, 2.42, 25.28], [-13.57, 13.59, 25.03], [-0.75, 7.62, 24.41], [-2.52, 9.41, 24.56], [2.26, 4.62, 24.69], [-8.81, 8.83, 24.83], [-10.56, 10.58, 22.99], [-0.46, 0.48, 23.13], [-3.56, 3.59, 22.72], [-5.54, 5.57, 22.73], [-3.91, 10.83, 22.86], [-5.83, 12.7, 23.16], [-8.84, 15.78, 22.66], [1.18, 5.68, 22.62], [-0.39, 7.29, 20.9], [-11.86, 11.87, 20.94], [-7.04, 7.06, 20.93], [-8.83, 8.84, 21.38], [-9.47, 16.31, 19.68], [-7.32, 14.12, 20.0], [-2.54, 9.33, 19.96], [-4.44, 11.32, 19.39], [-7.81, 12.4, 33.25], [-9.22, 13.82, 32.56], [-4.41, 9.0, 32.99], [-2.11, 6.7, 32.27], [-7.47, 9.78, 31.44], [-9.29, 11.6, 31.41], [-4.6, 6.91, 31.9], [-10.97, 15.57, 31.32], [1.01, 3.59, 29.89], [-2.66, 7.26, 30.36], [-5.79, 10.39, 29.71], [-7.67, 12.27, 29.66], [-10.62, 12.93, 29.65], [-12.53, 14.84, 29.59], [-1.95, 4.26, 29.41], [-5.6, 7.91, 29.8], [-7.27, 9.59, 27.97], [-0.09, 4.68, 27.85], [-9.01, 13.61, 27.89], [-10.79, 15.39, 27.88], [-2.55, 4.86, 27.51], [-0.0, 2.31, 27.24], [-9.06, 11.37, 26.79], [-3.31, 7.91, 26.48], [-10.48, 12.8, 26.02], [-4.73, 9.33, 25.72], [-0.11, 4.7, 25.29], [-11.28, 15.87, 25.03], [-3.02, 5.34, 24.41], [-4.81, 7.12, 24.56], [-0.02, 2.33, 24.69], [-6.52, 11.11, 24.83], [-8.29, 12.87, 23.1], [1.83, 2.76, 23.14], [-1.29, 5.89, 22.7], [-3.27, 7.87, 22.74], [-6.23, 8.51, 22.86], [-8.11, 10.42, 23.16], [-11.19, 13.43, 22.66], [-1.09, 3.41, 22.62], [-2.69, 4.99, 20.9], [-9.58, 14.16, 21.1], [-4.78, 9.38, 21.04], [-6.56, 11.15, 21.4], [-11.72, 14.06, 19.69], [-9.54, 11.91, 20.0], [-4.73, 7.14, 19.97], [-6.73, 9.04, 19.39]], "relaxed_positions_A": [[-6.84, 11.42, 7.49], [-9.13, 9.14, 7.07], [-9.14, 9.14, 10.41], [-6.85, 11.43, 10.56], [-6.88, 11.46, 13.79], [-9.14, 9.15, 13.74], [-9.42, 9.44, 18.56], [-6.98, 11.57, 16.91], [-11.42, 11.42, 7.49], [-9.13, 13.71, 7.07], [-9.14, 13.71, 10.41], [-11.42, 11.43, 10.56], [-11.43, 11.44, 13.67], [-9.16, 13.74, 13.78], [-9.22, 13.81, 17.8], [-11.42, 11.44, 16.76], [-2.27, 6.85, 7.49], [-4.56, 4.56, 7.07], [-4.56, 4.57, 10.41], [-2.28, 6.85, 10.56], [-2.29, 6.87, 13.8], [-4.55, 4.55, 13.69], [-4.59, 4.61, 18.9], [-2.19, 6.78, 17.08], [-6.84, 6.85, 7.49], [-4.56, 9.14, 7.07], [-4.56, 9.14, 10.41], [-6.85, 6.85, 10.56], [-6.84, 6.85, 13.76], [-4.58, 9.16, 13.81], [-4.5, 9.08, 17.62], [-6.45, 6.46, 16.71], [-11.42, 16.0, 7.49], [-13.7, 13.71, 7.07], [-13.71, 13.71, 10.41], [-11.42, 16.0, 10.56], [2.28, 2.3, 13.67], [-0.0, 0.01, 13.85], [-13.58, 13.59, 17.63], [2.22, 2.37, 16.81], [-2.27, 2.28, 7.49], [0.02, 4.56, 7.07], [0.01, 4.57, 10.41], [-2.28, 2.28, 10.56], [-2.29, 2.3, 13.8], [-0.01, 4.59, 13.76], [-0.02, 4.61, 16.95], [-2.25, 2.26, 17.18], [-10.13, 10.15, 33.24], [-11.55, 11.56, 32.56], [-6.73, 6.75, 32.99], [-4.43, 4.45, 32.27], [-5.22, 12.1, 31.44], [-7.04, 13.91, 31.41], [-2.35, 9.23, 31.9], [-13.29, 13.31, 31.32], [-1.31, 1.33, 29.89], [-4.98, 5.0, 30.36], [-8.11, 8.13, 29.71], [-9.99, 10.01, 29.66], [-8.37, 15.24, 29.65], [-10.28, 17.16, 29.59], [0.3, 6.57, 29.41], [-3.35, 10.23, 29.8], [-5.02, 11.9, 27.97], [-2.41, 2.42, 27.85], [-11.33, 11.35, 27.89], [-13.11, 13.13, 27.88], [-0.3, 7.17, 27.51], [2.25, 4.63, 27.24], [-6.81, 13.69, 26.79], [-5.63, 5.65, 26.48], [-8.23, 15.11, 26.02], [-7.05, 7.08, 25.71], [-2.42, 2.44, 25.25], [-13.58, 13.59, 25.04], [-0.76, 7.63, 24.52], [-2.55, 9.43, 24.58], [2.25, 4.62, 24.68], [-8.79, 8.81, 24.81], [-10.56, 10.58, 23.01], [-0.44, 0.46, 23.13], [-3.55, 3.57, 22.84], [-5.55, 5.56, 22.77], [-3.92, 10.84, 22.86], [-5.85, 12.71, 23.14], [-8.86, 15.8, 22.64], [1.19, 5.67, 22.64], [-0.41, 7.29, 21.01], [-11.85, 11.86, 20.88], [-7.05, 7.07, 20.91], [-8.82, 8.84, 21.39], [-9.44, 16.29, 19.64], [-7.3, 14.11, 20.0], [-2.56, 9.34, 19.94], [-4.46, 11.33, 19.37], [-7.84, 12.43, 33.24], [-9.26, 13.85, 32.56], [-4.44, 9.03, 32.99], [-2.14, 6.73, 32.27], [-7.5, 9.81, 31.44], [-9.32, 11.63, 31.41], [-4.63, 6.94, 31.9], [-11.01, 15.6, 31.32], [0.98, 3.62, 29.89], [-2.7, 7.29, 30.36], [-5.82, 10.42, 29.71], [-7.71, 12.3, 29.66], [-10.65, 12.96, 29.65], [-12.56, 14.87, 29.59], [-1.98, 4.29, 29.41], [-5.64, 7.94, 29.8], [-7.31, 9.61, 27.97], [-0.12, 4.71, 27.85], [-9.04, 13.63, 27.89], [-10.83, 15.42, 27.88], [-2.59, 4.89, 27.51], [-0.04, 2.34, 27.24], [-9.1, 11.4, 26.79], [-3.35, 7.94, 26.48], [-10.52, 12.83, 26.02], [-4.77, 9.36, 25.71], [-0.14, 4.72, 25.26], [-11.28, 15.87, 25.03], [-3.04, 5.35, 24.52], [-4.84, 7.14, 24.58], [-0.03, 2.34, 24.68], [-6.51, 11.1, 24.82], [-8.3, 12.88, 23.11], [1.84, 2.75, 23.13], [-1.29, 5.88, 22.84], [-3.28, 7.87, 22.77], [-6.25, 8.51, 22.86], [-8.12, 10.44, 23.14], [-11.21, 13.45, 22.64], [-1.08, 3.39, 22.64], [-2.7, 5.0, 21.01], [-9.57, 14.16, 21.12], [-4.79, 9.38, 21.07], [-6.56, 11.15, 21.41], [-11.7, 14.03, 19.64], [-9.52, 11.89, 20.0], [-4.75, 7.15, 19.94], [-6.74, 9.05, 19.37]], "largest_force_eV_per_A": 0.032}, "notes_on_the_results": {"warnings": ["The joined cell has rearranged, moving an atom of La in LaTe by 2.0 Å and an atom of S in TaS₃ by 1.3 Å, and another search could end elsewhere.", "The crystals have begun to react or mix, and the values include that. These atoms have lost at least half of their shortest bonds to their own crystal, and are bonded to the other: 6 S of TaS₃ (from S to La)."]}, "run_times": ["structure search with the learned potential PET-MAD and D3 (144 atoms): 338 s on 16 vCPUs (Intel Xeon).", "r²SCAN+rVV10 relaxation of a slab in our DFT code, 5 runs (48 to 144 atoms): 38 to 1,292 s each on 16 vCPUs (AMD EPYC).", "r²SCAN+rVV10 single point of a slab in our DFT code, 5 runs (48 to 144 atoms): 40 to 363 s each on 16 vCPUs (AMD EPYC, Intel Xeon)."]}